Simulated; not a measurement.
{"formula": "NaTlGeO4", "space_group": "Pnma", "property": "relaxed structure and formation energy", "method": {"name": "r²SCAN", "program": "our DFT code", "known_error": "On oxides and halides in our tests, it missed measured formation enthalpies by 0.07 eV per atom and volumes by 1% on average. Its competing phases and elements may have used any of our builds. Put on one zero, their energies agreed within 0.13 meV per atom in nine of ten, but about one magnetic run in fifty ended in another state."}, "notes": ["A learned potential took the relaxation's first steps, and DFT finished it. No distortion of lower symmetry was looked for, except any that an order of spins or orbitals brings, so the crystal may be unstable against one.", "The values with spin–orbit coupling rest on a further run, with no atom moved. All the others leave it out. In our tests on six compounds, our DFT code and VASP differed by 0.01 eV per atom on average in the coupling's effect on the formation energy.", "The hull is built from a list of measured and predicted phases of these elements, in the same method. Most of those were relaxed by a learned potential and then loosely by DFT, which in a few left the potential's cell as it was.", "Without spin–orbit coupling, which lowers free atoms of Tl, Pb, Bi and Po, the cohesive energy is too high.", "A label such as O1 counts that element's sites, in the structure's order.", "The formation energy is relative to bcc Na, hcp Tl, diamond Ge and O₂ molecules.", "Our list of phases has no other structure of this formula, so none was compared.", "The gap in r²SCAN is typically 20 to 30% too narrow, by our tests."], "structure": {"cell": {"a": 11.069, "b": 6.517, "c": 5.276}, "sites": [["Na", "4a", 0, 0, 0], ["Tl", "4c", 0.2207, 0.25, 0.4854], ["Ge", "4c", 0.4017, 0.25, 0.9433], ["O", "4c", 0.0488, 0.25, 0.6834], ["O", "4c", 0.3953, 0.25, 0.2714], ["O", "8d", 0.172, 0.5445, 0.2828]], "relaxed_in": "r²SCAN", "before_relaxation": {"source": "a guess, made by putting other elements into another crystal's structure, and relaxing or resizing it with learned potentials", "space_group": "Pnma", "cell": {"a": 11.054, "b": 6.533, "c": 5.276}, "sites": [["Na", "4a", 0, 0, 0], ["Tl", "4c", 0.2204, 0.25, 0.4865], ["Ge", "4c", 0.4016, 0.25, 0.9443], ["O", "4c", 0.0484, 0.25, 0.6854], ["O", "4c", 0.3962, 0.25, 0.2726], ["O", "8d", 0.1723, 0.5446, 0.2849]]}}, "values": {"formation_energy_eV_per_atom": -1.532, "energy_above_hull_meV_per_atom": 0, "cohesive_energy_eV_per_atom": 4.16, "band_gap_eV": 1.59, "gap_is_direct": true, "least_direct_gap_eV": 1.59, "density_g_per_cm3": 6.35, "volume_Å3_per_atom": 13.59, "magnetic_order": "none", "formation_energy_with_spin_orbit_eV_per_atom": -1.516, "band_gap_with_spin_orbit_eV": 1.58, "least_direct_gap_with_spin_orbit_eV": 1.58, "dimensions_of_bonding": 3, "is_polar": false, "nearest_neighbours_Å": {"Ge–O": 1.73, "Tl–O": 2.17, "Na–O": 2.33}, "neighbours": {"Na": "6 O (2 at 2.33, 2 at 2.40 and 2 at 2.44 Å) [NaO₆ octahedron, angles 71 to 109°]", "Tl": "6 O at 2.17 to 2.38 Å [TlO₆ octahedron, angles 68 to 116°]", "Ge": "4 O (1 at 1.73, 1 at 1.76 and 2 at 1.78 Å) [GeO₄ tetrahedron, angles 97 to 117°]", "O1": "1 Ge at 1.76 Å, 1 Tl at 2.17 Å and 2 Na at 2.40 Å", "O2": "1 Ge at 1.73 Å, 1 Tl at 2.24 Å and 2 Na at 2.33 Å", "O3": "1 Ge at 1.78 Å, 2 Tl at 2.26 and 2.38 Å and 1 Na at 2.44 Å"}, "shortest_distances_of_other_pairs_Å": {"Na–Ge": 3.05, "Tl–Ge": 3.14, "Na–Na": 3.26, "Na–Tl": 3.5, "Ge–Ge": 3.96}, "lowest_mixture_of_other_formulas": [{"formula": "Tl2O3", "space_group": "Ia-3", "share_of_atoms": 0.357, "formation_energy_eV_per_atom": -0.783, "structure_is_from": "the Materials Project"}, {"formula": "Na4Ge9O20", "space_group": "I4_1/a", "share_of_atoms": 0.337, "formation_energy_eV_per_atom": -1.894, "structure_is_from": "the Materials Project"}, {"formula": "Na2GeO3", "space_group": "Cmc2_1", "share_of_atoms": 0.306, "formation_energy_eV_per_atom": -1.948, "structure_is_from": "the Materials Project"}], "energy_above_that_mixture_meV_per_atom": -18}, "notes_on_the_results": {"notes": ["Through its 6 O, Na shares edges with 2 Na, 2 Tl and 2 Ge, and corners with 4 Tl and 2 Ge. Through its 6 O, Tl shares edges with 2 Na and 1 Ge, and corners with 4 Na, 4 Tl (Tl–O–Tl 132°) and 4 Ge. Through its 4 O, Ge shares edges with 2 Na and 1 Tl, and corners with 2 Na and 4 Tl.", "The relaxed crystal is itself among the listed phases, one built by analogy with a form of NaYGeO₄.", "No moments survive from a start with parallel spins.", "The band gap is direct, at Γ."]}, "run_times": {"relaxation_and_ground_state": ["The learned potential PET-MAD, first guess at the structure, which DFT may not use (28 atoms): 18 s on 4 vCPUs (AMD EPYC).", "Our DFT code, r²SCAN single point, 2 runs (28 atoms): 13 s (18 k-points) and 36 s (24 k-points, spin-polarised) on 4 vCPUs (Intel Xeon).", "Our DFT code, r²SCAN single point (28 atoms, 108 k-points): 16 s on 16 vCPUs (Intel Xeon).", "Our DFT code, r²SCAN relaxation (28 atoms, 24 k-points, 5 steps): 30 s on 16 vCPUs (Intel Xeon).", "Our DFT code, r²SCAN single point with band energies (28 atoms, 24 k-points, bands at 54 k-points): 23 s on 16 vCPUs (Intel Xeon).", "Our DFT code, r²SCAN single point with band energies (28 atoms, 24 k-points, bands at 8 k-points): 18 s on 4 vCPUs (Intel Xeon).", "Our DFT code, r²SCAN+SOC single point with band energies (28 atoms, 18 k-points, bands at 12 k-points): 20 s on 16 vCPUs (Intel Xeon).", "Together these used 29 vCPU-minutes."]}}